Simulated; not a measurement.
{"formula": "Rb3CuO2", "space_group": "P2_1/c", "property": "spin–orbit splittings at the band edges", "method": {"name": "r²SCAN with spin–orbit coupling", "program": "dft", "known_error": "In our tests on 11 semiconductors with no atom heavier than tellurium, r²SCAN's split-off energies were typically 5% under the measured ones (in Carrier and Wei, arXiv:cond-mat/0403409), while its gaps are usually too narrow, and its spin splittings have had only one test against measurement (Sakano et al., arXiv:1205.3005)."}, "notes": ["The bands, and so the gap, were made self-consistent with spin–orbit coupling, with no atom moved.", "The crystal has an inversion, which with time reversal keeps every level twofold, so no band's spins are split.", "Coordinates of k are in the reciprocal axes of the conventional cell.", "The remaining notes are on the crystal's structure and ground state.", "r²SCAN puts Cu's and Ag's filled d levels too high, so such a compound's gap is typically 0.8 to 1.5 eV too narrow, and can close."], "values": {"r²SCAN_gap_without_the_coupling_eV": 1.88, "r²SCAN_gap_with_the_coupling_eV": 1.87, "valence_top_at": "near k = (0.04, 0, 0.25)", "conduction_bottom_at": "Γ", "valence_spin_splitting_meV": 0, "valence_spin_splitting_coefficient_α_eV_Å": 0, "conduction_spin_splitting_meV": 0, "conduction_spin_splitting_coefficient_α_eV_Å": 0}, "structure": {"cell": {"a": 6.723, "b": 9.668, "c": 9.404, "beta": 111.98}, "sites": [["Rb", "4e", 0.2368, 0.0228, 0.3749], ["Rb", "4e", 0.2542, 0.0338, 0.9954], ["Rb", "4e", 0.2579, 0.7084, 0.1872], ["Cu", "4e", 0.2093, 0.1796, 0.673], ["O", "4e", 0.0079, 0.699, 0.3786], ["O", "4e", 0.4311, 0.0619, 0.7224]], "relaxed_in": "r²SCAN", "starting_structure": "a measured one from the Crystallography Open Database"}, "ground_state": {"method": "r²SCAN", "program": "dft", "energy_above_hull_meV_per_atom": 0, "magnetic_order": "none"}, "notes_on_the_results": {"notes": ["Without the coupling, neither edge is a threefold level that lies clear of the other bands, so no split-off energy is given."]}, "run_times": {"this_property": ["r²SCAN+SOC single point with band energies (24 atoms, 20 k-points, with a search for the band edges over many further k-points): 43 s on 16 vCPUs (AMD EPYC)."]}}